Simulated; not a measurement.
{"title": "On GaN(0001), with three F for every four top Ga atoms, one Ga atom takes 1 OCH₃ in exchange for the surface's halide", "sort": "ligand exchange", "process": "A model of a step in thermal atomic layer etching. Materials and reagents are varied systematically, so this pair needn't be a known or workable etch.", "surface": "GaN(0001), with three F for every four top Ga atoms. The reacting atom is one of the top Ga atoms, chosen for its bonds to F. It starts with 3 N and 3 F as neighbours, of which no F is terminal.", "notation": "Each energy is that of its equation's right side less the left, so it's negative where energy is released. What isn't in square brackets is a gas.", "series": [{"series": "On fluorides and fluorinated surfaces, a metal atom takes 1 OCH₃ in exchange for the surface's halide", "what_changes": "the surface", "here": "GaN(0001), with three F for every four top Ga atoms"}, {"series": "On GaN(0001), with three F for every four top Ga atoms, one Ga atom takes 1 of an anionic ligand in exchange for the surface's halide", "what_changes": "the ligand", "here": "OCH₃"}, {"series": "On GaN(0001), with three F for every four top Ga atoms, one Ga atom takes one OCH₃ after another", "what_changes": "their number", "here": 1}], "method": {"slab": "The slab was cut from the bulk crystal, with 4 bilayers, and H on three in four of the back's N atoms, which fills its bands. The lowest 2 bilayers and those H are held. A search with a learned potential then led to a lower form of its top, which DFT confirmed and relaxed. For this record DFT relaxed all but the 76 held atoms of the slab's 152 (Ga₆₄N₆₄H₁₂F₁₂), in a periodic cell of 12.71 by 12.71 Å at 120° (1.40 nm²) that is 30 Å high.", "dft": "Plane-wave PAW DFT in our DFT code, with a cutoff of 570 eV (around which the plane waves fade out), the Γ point alone, Gaussian smearing of 0.02 eV and a dipole correction. Each gas is one molecule in a box, at the same cutoff. Structures were converged on r²SCAN+rVV10's own forces, to 0.03 eV/Å unless a doubt says otherwise, by our optimiser, in which a learned potential only chooses the next point. Each energy is then a single point with a search for lower electronic states, magnetic ones included. The values in HSE06-D3(BJ), rev-vdW-DF2, RPBE and ωB97M-V are such single points on r²SCAN+rVV10's structures, and not those methods' own minima or saddles. RPBE has no dispersion term, so can put a state that dispersion binds, as it does a large adsorbed molecule, far too high.", "search": "Each changed surface was searched with the potential PET-MAD-S 1.6, learned from r²SCAN without spin, with D3(BJ) added, in 144 relaxations from random starts, short hot dynamics, ligands placed anew and hops of anions. Only forms in which every ligand is whole and bonded to the reacting atom, and no other metal atom has moved by over 1.6 Å, were counted. Molecules' shapes and spins were searched with the learned potential OrbMol-v2. DFT relaxed the lowest one or few of each, and its own lowest is given. A lower form may exist."}, "known_errors": ["This sort missed our check against the temperatures at which chlorosilanes and TiCl₄ begin to etch fluoride powders, which tests only an order. Over 17 cases, the energy of an atom's whole removal from one flat face in r²SCAN+rVV10 put 28 of 38 like pairs (74%) in the measured order, where the mark was 75% and chance gives 50%. Those cases rest on seven slabs, and no other ligand or sort of surface was tested.", "A search with twice the effort and another seed led DFT to a form of one of the changed surfaces over 0.1 eV lower in 11 of 46 repeated cases (by up to 1.33 eV). Those repeats were made without any deeper search. On halides, slabs with 1.5 to 2.1 times the atoms changed 12 cases' energies by 0.076 eV on average (2.1% of their mean size), and by at most 0.22. VASP, on the same structures and where it found the same total moments, changed 26 cases' energies by 0.035 eV on average (1.3% of their mean size), and by at most 0.18. A finer k-mesh changed 24 cases' energies by 0.007 eV on average (0.2% of their mean size), and by at most 0.08.", "With two or more ligands on the atom, one search alone can miss a far lower form. ", "Molecules and crystals passed our check of the changes between like cases, against measured or tabulated enthalpies, which include the vibrations that these energies lack. r²SCAN+rVV10's mean errors, with their shares of the enthalpies' mean size, were 0.17 eV (5%) for 19 sublimations of halides, 0.10 eV (9%) for 13 gaseous dimers and adducts, 0.31 eV (33%) for 9 gas reactions that each exchange two to four F for Cl (half of it from InF₃ alone) and 0.33 eV (35%) for 4 reactions that form gaseous acetylacetonates. In the first two groups its values mostly lie above the enthalpies. On r²SCAN+rVV10's structures the four shares were 4, 8, 50 and 52% in HSE06-D3(BJ); 11, 10, 39 and 46% in rev-vdW-DF2; 43, 42, 41 and 53% in RPBE; 4, 5, 35 and 24% in ωB97M-V.", "Energies are electronic ones, extrapolated to no smearing, with no zero-point, thermal or entropy terms and no spin–orbit coupling. They hold for this slab and coverage, and the slab's size wasn't varied for this case.", "These are differences between minima. No barrier was calculated, nor any decomposition of the ligands, and each gas is the one written molecule, though some would condense or form larger ones."], "doubts": ["The slab is undoped, so the field of the crystal's spontaneous polarisation isn't screened by carriers."], "values": [{"quantity": "energy to take up the last ligand from its acid", "definition": "[the starting surface] + CH₃OH → [the surface with 1 OCH₃ on its Ga atom and 1 F fewer] + HF", "eV": {"r²SCAN+rVV10": -0.24, "HSE06-D3(BJ)": -0.39, "rev-vdW-DF2": -0.34, "RPBE": -0.14, "ωB97M-V": -0.27}, "agreement": "The 4 methods with dispersion agree on the sign, and span 0.15 eV, or 63% of r²SCAN+rVV10's value. RPBE, without dispersion, has the same sign as r²SCAN+rVV10."}, {"quantity": "energy to take up the last ligand from another reagent", "definition": "[the starting surface] + Si(CH₃)₃(OCH₃) → [the surface with 1 OCH₃ on its Ga atom and 1 F fewer] + SiF(CH₃)₃", "eV": {"r²SCAN+rVV10": -0.79, "HSE06-D3(BJ)": -0.9, "rev-vdW-DF2": -0.84, "RPBE": -0.76, "ωB97M-V": -0.78}, "agreement": "The 4 methods with dispersion agree on the sign, and span 0.12 eV, or 15% of r²SCAN+rVV10's value. RPBE, without dispersion, has the same sign as r²SCAN+rVV10."}], "notes": ["With 1 OCH₃, 1 of the surface's own F has gone to a new site, and that state's energy includes this, on which the methods can differ much."], "states": {"about": "All of these are r²SCAN+rVV10's, unless a key names another method. An atom's number is its place in the cell, and a bonded neighbour is any atom within about 1.3 times the sum of the covalent radii. A slab's gap and edges are those of the whole thin slab at its k-points, surface states and underside included, so they aren't the material's own. The dipole is the whole cell's, and is positive where its positive end is on top. Numbers differ from state to state. Positions are those of the reacting atom, its ligands and their bonded neighbours, or of the atoms around a vacancy, with the vacuum along +z.", "each": [{"state": "the starting surface", "formula": "Ga₆₄N₆₄H₁₂F₁₂", "bonded_neighbours_Å": {"Ga127": "N107 1.98, N111 1.98, N100 1.99, F144 2.08, F147 2.12, F151 2.23"}, "bonds_that_tie_it_to_the_surface_Å": {"Ga127": [1.98, 1.98, 1.99, 2.08, 2.12, 2.23]}, "bader_charges_e": {"Ga127": 1.9}, "gap_eV": {"r²SCAN+rVV10": 2.46, "HSE06-D3(BJ)": 3.31}, "band_edges_from_the_vacuum_eV": {"r²SCAN+rVV10": {"highest_filled": -8.17, "lowest_empty": -5.71}, "HSE06-D3(BJ)": {"highest_filled": -8.77, "lowest_empty": -5.46}}, "dipole_e_Å": -3.0, "positions_Å": "N100 4.76 9.99 14.63; N107 3.06 7.34 14.71; N111 1.66 10.11 14.63; Ga127 3.17 9.15 15.49; F144 3.44 10.85 16.66; F147 4.53 8.06 16.69; F151 1.40 8.51 16.68"}, {"state": "the surface with 1 OCH₃ on its Ga atom and 1 F fewer", "formula": "Ga₆₄CH₁₅N₆₄OF₁₁", "other_starts_relaxed_by_dft_lie_higher_by_eV": [0.01, 0.01, 0.03], "bonded_neighbours_Å": {"Ga127": "N111 1.98, N100 1.99, N107 1.99, F150 2.12, F146 2.13, O152 2.18"}, "bonds_that_tie_it_to_the_surface_Å": {"Ga127": [1.98, 1.99, 1.99, 2.12, 2.13]}, "ligands'_bonds_to_metal_atoms_Å": ["OCH₃: O152–Ga120 2.06, O152–Ga121 2.21, O152–Ga127 2.18"], "rise_from_its_starting_place_Å": 0.0, "bader_charges_e": {"Ga127": 1.89, "O152": -1.21, "sum over the ligands": -0.6}, "gap_eV": {"r²SCAN+rVV10": 2.45, "HSE06-D3(BJ)": 3.3}, "band_edges_from_the_vacuum_eV": {"r²SCAN+rVV10": {"highest_filled": -7.96, "lowest_empty": -5.51}, "HSE06-D3(BJ)": {"highest_filled": -8.57, "lowest_empty": -5.27}}, "dipole_e_Å": -2.84, "positions_Å": "N100 4.73 10.04 14.65; N107 3.11 7.38 14.65; N111 1.63 10.10 14.61; Ga120 4.62 11.81 15.34; Ga121 1.61 11.85 15.36; Ga127 3.15 9.18 15.49; F146 4.52 8.08 16.68; F150 1.51 8.57 16.69; O152 3.22 11.03 16.64; C153 3.25 11.07 18.09; H154 4.14 10.56 18.44; H155 3.25 12.11 18.41; H156 2.36 10.56 18.46"}, {"state": "CH₃OH", "formula": "CH₄O", "bonded_neighbours_Å": {"H1": "O2 0.96"}, "bader_charges_e": {"H1": 0.56, "O2": -1.11}}, {"state": "HF", "formula": "HF", "bonded_neighbours_Å": {"H1": "F2 0.92"}, "bader_charges_e": {"H1": 0.72, "F2": -0.72}}, {"state": "Si(CH₃)₃(OCH₃)", "formula": "SiC₄H₁₂O", "bonded_neighbours_Å": {"Si1": "O14 1.65, C6 1.86, C10 1.87, C2 1.87"}, "bader_charges_e": {"Si1": 3.05, "C10": -0.73, "O14": -1.42}}, {"state": "SiF(CH₃)₃", "formula": "SiC₃H₉F", "bonded_neighbours_Å": {"Si1": "F2 1.61, C11 1.86, C3 1.86, C7 1.86"}, "bader_charges_e": {"Si1": 3.06, "F2": -0.88, "C11": -0.75}}]}, "run_times": ["r²SCAN+rVV10 relaxation in our DFT code, with the learned potential PET-MAD choosing the steps, 5 runs (152 to 156 atoms): 86 to 199 s each on 16 vCPUs (AMD EPYC, AMD EPYC 9755, Intel Xeon).", "r²SCAN+rVV10 single point in our DFT code, with a search for lower electronic states, 5 runs (152 to 156 atoms): 97 to 164 s each on 16 vCPUs (AMD EPYC, Intel Xeon).", "search for low forms with the learned potential PET-MAD and D3(BJ), 2 runs (152 to 156 atoms): 1,867 to 3,338 s each on 16 vCPUs (AMD EPYC, Intel Xeon).", "rev-vdW-DF2 single point in our DFT code, with a search for lower electronic states, 2 runs (152 to 156 atoms): 94 to 170 s each on 16 vCPUs (AMD EPYC, Intel Xeon).", "RPBE single point in our DFT code, with a search for lower electronic states, 2 runs (152 to 156 atoms): 51 to 164 s each on 16 vCPUs (AMD EPYC, Intel Xeon).", "HSE06-D3(BJ) single point in our DFT code, with a search for lower electronic states (152 atoms): 371 s on 16 vCPUs (AMD EPYC).", "ωB97M-V single point in our DFT code, with a search for lower electronic states (152 atoms): 1,435 s on 16 vCPUs (Intel Xeon).", "HSE06-D3(BJ) single point in our DFT code, with a search for lower electronic states (156 atoms): 23 s on one H100.", "ωB97M-V single point in our DFT code, with a search for lower electronic states (156 atoms): 52 s on one H100.", "search for a molecule's low forms with the learned potential OrbMol-v2, 4 runs (2 to 18 atoms): 9 to 34 s each on 8 vCPUs (AMD EPYC, Intel Xeon).", "r²SCAN+rVV10 relaxation of a molecule in our DFT code, with the learned potential OrbMol-v2 choosing the steps, 4 runs (2 to 18 atoms): 12 to 24 s each on 16 vCPUs (AMD EPYC).", "r²SCAN+rVV10 single point of a molecule in our DFT code, with a search for lower electronic states, 4 runs (2 to 18 atoms): 32 to 57 s each on 8 vCPUs (AMD EPYC).", "rev-vdW-DF2 single point of a molecule in our DFT code, with a search for lower electronic states, 4 runs (2 to 18 atoms): 18 to 36 s each on 8 vCPUs (AMD EPYC).", "RPBE single point of a molecule in our DFT code, with a search for lower electronic states, 4 runs (2 to 18 atoms): 9 to 18 s each on 8 vCPUs (AMD EPYC).", "HSE06-D3(BJ) single point of a molecule in our DFT code, with a search for lower electronic states, 3 runs (2 to 14 atoms): 19 to 38 s each on 8 vCPUs (AMD EPYC).", "ωB97M-V single point of a molecule in our DFT code, with a search for lower electronic states, 2 runs (2 to 6 atoms): 66 to 80 s each on 8 vCPUs (AMD EPYC).", "HSE06-D3(BJ) single point of a molecule in our DFT code, with a search for lower electronic states (18 atoms): 10 s on one H200.", "ωB97M-V single point of a molecule in our DFT code, with a search for lower electronic states, 2 runs (14 to 18 atoms): 18 to 20 s each on one H200.", "a run of our DFT code that needed more memory (14 atoms): 55 s on 8 vCPUs (AMD EPYC)."]}